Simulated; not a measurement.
{"formula": "SrRh4Si3", "space_group": "P4/mmm", "property": "electric field gradients and quadrupole couplings", "method": {"name": "r²SCAN", "program": "dft", "known_error": "In our tests on 74 crystals, 83 quadrupole couplings of various elements lay typically 10% from the measured ones, and within 25% four times in five, though small ones can be far off."}, "notes": ["The gradients are for atoms at rest. Vzz is the tensor's principal value of largest size. A coupling is the size of eQVzz/h, for the isotope's tabulated quadrupole moment Q (Stone, IAEA, INDC(NDS)-0833, 2021). A site's number counts its element's sites in the structure's order."], "caution": "Some of these results are doubtful; see the notes after them.", "structure": {"cell": {"a": 4.05, "c": 8.101}, "sites": [["Sr", "1a", 0, 0, 0], ["Rh", "4i", 0, 0.5, 0.327], ["Si", "1b", 0, 0, 0.5], ["Si", "2h", 0.5, 0.5, 0.1839]], "relaxed_in": "r²SCAN", "starting_structure": "a calculated one from the Alexandria database"}, "values": {"sites": {"Sr": {"Vzz_1e21_V_per_m2": -6.49, "asymmetry": 0.0, "Vzz_axis": "along c", "isotope": "87Sr", "quadrupole_coupling_size_MHz": 47.9, "highest_NQR_line_MHz": 7.98}, "Rh": {"Vzz_1e21_V_per_m2": -1.76, "asymmetry": 0.09}, "Si1": {"Vzz_1e21_V_per_m2": -0.1, "asymmetry": 0.0}, "Si2": {"Vzz_1e21_V_per_m2": 2.83, "asymmetry": 0.0}}}, "ground_state": {"method": "r²SCAN", "program": "dft", "energy_above_hull_meV_per_atom": 28, "magnetic_order": "none"}, "notes_on_the_results": {"notes": ["At Rh, Si1 and Si2, a coarser mesh of k-points may change the gradient by up to a quarter, or by 0.04 × 10²¹ V/m² where it is small."]}, "run_times": {"this_property": ["r²SCAN single point with electric field gradients (8 atoms, 2,744 k-points): 10 s on 16 vCPUs (AMD EPYC).", "r²SCAN single point with electric field gradients (8 atoms, 1,440 k-points): 19 s on 4 vCPUs (AMD EPYC).", "Together these used 3.9 vCPU-minutes."]}}